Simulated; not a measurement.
{"formula": "V4SiTe4", "space_group": "Pbam", "property": "relaxed structure and formation energy", "method": {"name": "r²SCAN+rVV10", "program": "dft", "known_error": "On crystals of molecules or chains in our tests, it missed measured formation enthalpies by 0.07 eV per atom and volumes by 3% on average. Its competing phases and elements may have used any of our builds. Put on one zero, their energies agreed within 0.13 meV per atom in nine of ten, but about one magnetic run in fifty ended in another state."}, "notes": ["A learned potential took the relaxation's first steps, and DFT finished it. No distortion of lower symmetry was looked for, except any that an order of spins or orbitals brings, so the crystal may be unstable against one.", "The values with spin–orbit coupling rest on a further run, with no atom moved and the spins started along c. All the others leave it out.", "The hull is built from a list of measured and predicted phases of these elements, in the same method. Most of those were relaxed by a learned potential and then loosely by DFT, which in a few left the potential's cell as it was.", "In our tests the cohesive energies of 22 transition metals missed by 0.4 eV per atom on average, and a compound carries its elements' errors in proportion.", "The states at the Fermi level are averaged over about 0.1 eV.", "A label such as V1 counts that element's sites, in the structure's order.", "The formation energy is relative to bcc V, diamond Si and trigonal Te.", "Our list of phases has no other structure of this formula, so none was compared."], "caution": "Some of these results are doubtful; see the notes after them.", "values": {"formation_energy_eV_per_atom": -0.544, "energy_above_hull_meV_per_atom": 51, "cohesive_energy_eV_per_atom": 4.39, "band_gap_eV": 0.0, "states_at_fermi_level_per_eV_per_atom": 0.31, "unenhanced_sommerfeld_coefficient_mJ_per_K2_per_mol_of_atoms": 0.72, "density_g_per_cm3": 5.91, "volume_Å3_per_atom": 23.18, "magnetic_order": "antiferromagnetic", "kind_of_order_is_decided_in_this_method": false, "net_moment_μB_per_formula_unit": 0.0, "formation_energy_with_spin_orbit_eV_per_atom": -0.541, "band_gap_with_spin_orbit_eV": 0.0, "states_at_fermi_level_with_spin_orbit_per_eV_per_atom": 0.3, "dimensions_of_bonding": 1, "is_polar": false, "nearest_neighbours_Å": {"Si–Si": 2.29, "V–Si": 2.45, "V–Te": 2.68}, "neighbours": {"V1, V2, V3 and V4": "2 Si at 2.45 to 2.46 Å, 4 Te at 2.68 to 2.79 Å and 6 V at 2.82 to 3.09 Å", "Si": "2 Si at 2.29 Å and 8 V (4 at 2.45 and 4 at 2.46 Å)", "Te1, Te2, Te3 and Te4": "4 V at 2.68 to 2.79 Å"}, "lowest_mixture_of_other_formulas": [{"formula": "VTe", "space_group": "P6_3/mmc", "share_of_atoms": 0.444, "formation_energy_eV_per_atom": -0.633, "structure_is_from": "the Materials Project"}, {"formula": "V3Te4", "space_group": "C2/m", "share_of_atoms": 0.389, "formation_energy_eV_per_atom": -0.595, "structure_is_from": "the Materials Project"}, {"formula": "VSi2", "space_group": "P6_222", "share_of_atoms": 0.167, "formation_energy_eV_per_atom": -0.493, "structure_is_from": "the Materials Project"}], "energy_above_that_mixture_meV_per_atom": 51}, "structure": {"cell": {"a": 10.258, "b": 17.781, "c": 4.575}, "sites": [["V", "4g", 0.0581, 0.1171, 0], ["V", "4g", 0.2045, 0.9679, 0], ["V", "4h", 0.1032, 0.894, 0.5], ["V", "4h", 0.1847, 0.0605, 0.5], ["Si", "4e", 0, 0, 0.25], ["Te", "4g", 0.178, 0.8177, 0], ["Te", "4g", 0.1788, 0.6039, 0], ["Te", "4h", 0.0965, 0.2036, 0.5], ["Te", "4h", 0.1485, 0.4424, 0.5]], "relaxed_in": "r²SCAN+rVV10", "before_relaxation": {"source": "a guess, made by putting other elements into another crystal's structure, and relaxing or resizing it with learned potentials", "space_group": "Pbam", "cell": {"a": 10.853, "b": 18.747, "c": 4.613}, "sites": [["V", "4g", 0.0593, 0.1111, 0], ["V", "4g", 0.1923, 0.9658, 0], ["V", "4h", 0.0943, 0.8973, 0.5], ["V", "4h", 0.1779, 0.0544, 0.5], ["Si", "4e", 0, 0, 0.2503], ["Te", "4g", 0.1621, 0.8227, 0], ["Te", "4g", 0.1933, 0.5941, 0], ["Te", "4h", 0.1022, 0.1918, 0.5], ["Te", "4h", 0.1674, 0.4414, 0.5]]}}, "notes_on_the_results": {"notes": ["Through its 4 Te, each V shares edges with 4 V, and corners with 4 V (V–Te–V 69 to 111°). That count leaves out Si.", "The strongest bonds, judged by their lengths, form chains, and the shortest contact between those is Te–Te at 3.67 Å.", "The relaxed crystal is itself among the listed phases, one built by analogy with a form of Nb₄SiTe₄.", "The magnetic order is undecided, since the lowest states are too close to rank with confidence. DFT often gives a metal weak moments that the real one lacks, so this one's may not be real."]}, "run_times": {"relaxation_and_ground_state": ["The learned potential PET-OMat, first guess at the structure, which DFT may not use (36 atoms): 16 s on 4 vCPUs (AMD EPYC).", "r²SCAN+rVV10 single point, 17 runs: from 19 s (36 atoms, 60 k-points, light settings) to 4.4 min (72 atoms, 36 k-points, spin-polarised, light settings) on 16 vCPUs (AMD EPYC), summing to 21 min.", "r²SCAN+rVV10 relaxation, 5 runs (36 atoms): from 48 s (60 k-points, 6 steps) to 9.2 min (165 k-points, spin-polarised, 6 steps) on 16 vCPUs (AMD EPYC), summing to 13 min.", "r²SCAN+rVV10 single point with band energies (36 atoms, 165 k-points, bands at 87 k-points, spin-polarised): 6.2 min on 16 vCPUs (AMD EPYC).", "r²SCAN+rVV10 single point with density of states (36 atoms, 30 k-points, 240-point k-mesh for the density of states, spin-polarised): 3.8 min on 16 vCPUs (AMD EPYC).", "r²SCAN+rVV10+SOC single point with density of states (36 atoms, 30 k-points, 240-point k-mesh for the density of states): 2.8 h on 16 vCPUs (AMD EPYC).", "Together these used 57 vCPU-hours."]}}